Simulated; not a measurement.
{"formula": "GdRh3B2", "space_group": "P6/mmm", "property": "plasma frequency and Fermi velocity", "method": {"name": "r²SCAN", "program": "The DFT code and BoltzTraP2 26.3.1", "known_error": "In our tests on 28 metals, its plasma frequencies missed the measured ones by 13% in the median and were mostly too high, most of all in the magnets Fe and FeSn, at 1.7 and 2.6 times the measured."}, "notes": ["BoltzTraP2 interpolated the bands from 1342 irreducible k-points. The sums over the Fermi surface are at 300 K, without spin–orbit coupling. The plasma frequency is Drude's, unscreened. All electrons are taken to have one mean free path λ, which isn't calculated. Correlations that make electrons heavier are left out.", "These are the figures of the magnetic order that is given, and can change much with that order.", "The remaining notes are on the crystal's structure and ground state.", "r²SCAN can choose the wrong magnetic order in a metal."], "values": {"plasma_frequency_eV": 4.84, "rms_fermi_velocity_1e5_m_per_s": 4.85, "resistivity_times_mean_free_path_1e-16_ohm_m2": 11.0, "lowest_plasma_frequency_eV": 3.06, "highest_plasma_frequency_eV": 7.18, "resistivity_times_mean_free_path_along_best_axis_1e-16_ohm_m2": 5.21, "resistivity_times_mean_free_path_along_worst_axis_1e-16_ohm_m2": 24.7, "spin_polarisation_of_current_percent": 3}, "structure": {"cell": {"a": 5.461, "c": 3.055}, "sites": [["Gd", "1a", 0, 0, 0], ["Rh", "3g", 0.5, 0, 0.5], ["B", "2c", "1/3", "2/3", 0]], "relaxed_in": "r²SCAN", "starting_structure": "a measured one from the Crystallography Open Database"}, "ground_state": {"method": "r²SCAN", "program": "dft", "energy_above_hull_meV_per_atom": 2, "magnetic_order": "ferromagnetic"}, "notes_on_the_results": {"notes": ["The plasma frequency is 3.06 eV in the ab plane and 7.18 along c, with a root mean square of 4.84.", "The resistivity times λ is 24.7 × 10⁻¹⁶ Ω m² in the ab plane and 5.21 along c, with a harmonic mean of 11.0.", "The mean plasma frequency is 3.47 eV for the majority spin and 3.38 eV for the minority spin, which add in squares. In these sums the two spins have 0.23 and 0.27 states per eV and atom, with root-mean-square velocities of 5.16 and 4.57 × 10⁵ m/s. With one relaxation time, the current's spin polarisation is 3%, in favour of the majority spin."]}, "run_times": {"this_property": ["r²SCAN single point with band energies (6 atoms, 1,600 k-points, bands at 96 k-points, spin-polarised): 37 s on 4 vCPUs (AMD EPYC).", "r²SCAN single point with band energies, 7 runs (6 atoms, 1,600 k-points, spin-polarised): from 13 s (bands at 320 k-points) to 18 s (bands at 671 k-points) on 16 vCPUs (AMD EPYC), summing to 1.7 min.", "BoltzTraP2, band interpolation and Boltzmann transport, 4 runs (6 atoms, 11 bands): from 11 s (209 irreducible k-points) to 38 s (1,342 irreducible k-points) on 4 vCPUs (AMD EPYC), summing to 90 s.", "Together these used 36 vCPU-minutes."]}}